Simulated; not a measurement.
{"material": "amorphous Ge₀.₉Sm₀.₁O₁.₉₅ on GaN", "family": "amorphous insulators on GaN and silicon carbide", "design": {"channel": "GaN", "host": "Ge", "guest": "Sm", "share": 0.1, "nitrogen": 0}, "what": "one periodic stack of amorphous Ge₀.₉Sm₀.₁O₁.₉₅ and GaN(0001), with two interfaces", "formula": "Ga120Sm4Ge36H18N120O87", "method": "Quenched from the melt with the learned potential PET-MAD, and partly relaxed in r²SCAN (our DFT code) with the channel's inner planes held. The barriers use this stack's line-up, HSE06 edges for the channel, and dielectric-dependent PBE0 edges for the vibrating glass. The channel is two mirrored halves, whose backs are capped with hydrogen and face each other across a gap.", "check_against_measurements": {"summary": "Barriers for holes were compared with 18 photoemission values from three groups, mostly of simple oxides on GaN. A change of insulator within one group's values was 0.63 eV off, against 1.03 eV for predicting no change, but among the metal oxides alone it was hardly better than predicting no change. Barriers for electrons failed the same check (1.6 eV off, no better than no change), and oxynitrides, the interface's own dipole and the other properties are unchecked.", "properties": {"barrier for holes": {"bar": "missed, with an error in a change of 0.63 eV, where 0.5 was allowed and predicting no change gives 1.03", "least_change_taken_as_resolved": "0.65 eV"}}, "failed": {"barrier for electrons": "an error in a change of 1.63 eV, against a bar of 0.50 and 1.60 for predicting no change"}}, "known_limit": "Against 12 measured cases on GaN and SiC, ten of this method's conduction edges were within about 0.8 eV, as often high as low. MgO's was about 3 eV too low, and that of an oxide of Al and Ti 1.5 eV too high. So a change in the barrier for electrons between insulators was no better than predicting none. Where our DFT code holds a lanthanide's 4f shell in the core, it uses pslibrary's PAW files with an added f projector. That projector was set by agreement with VASP, so a repeat in VASP isn't wholly independent.", "caveats": ["The learned potential treated Sm as Y. DFT has Sm with its 4f shell in the core, so the edges leave out any 4f levels.", "By our own rule, a cell is partly crystallised if its cations' strongest Bragg peak is over half a perfect crystal's. Glassy ones have 0.15 to 0.4 of it, and some lie between.", "The hybrid's gaps of these glasses can miss those of real films by about 2 eV either way. Silica's is 9.9 eV against a measured 8.9 (Afanas'ev and Stesmans, 2000), and MgO's barriers on GaN are 2.3 eV for holes and 0.1 for electrons, against a measured 1.2 and 2.8 (Supardan and colleagues, 2019)."], "quench_ps": 14.4, "partly_crystallised": false, "strongest_bragg_peak_of_the_cations": 0.175, "barriers_ev": {"electrons": 1.55, "holes": 1.576}, "r2scan_gap_at_one_k_point_ev": 2.077, "largest_force_left_ev_angstrom": 0.21, "structure_from_learned_potential": {"lattice_angstrom": [[9.567, 5.524, 0.0], [-9.567, 5.524, 0.0], [0.0, 0.0, 47.788]], "sites_fractional": [["Ga", 0.9982, 0.4941, 0.5868], ["Ga", 0.1656, 0.8306, 0.586], ["Ga", 0.9928, 0.9875, 0.5865], ["Ga", 0.1613, 0.3259, 0.5859], ["Ga", 0.3349, 0.6616, 0.5874], ["Ga", 0.3323, 0.1619, 0.584], ["Ga", 0.497, 0.4947, 0.5867], ["Ga", 0.6681, 0.8391, 0.5892], ["Ga", 0.4965, 0.9922, 0.5872], ["Ga", 0.6627, 0.3299, 0.5858], ["Ga", 0.8342, 0.6617, 0.5865], ["Ga", 0.8337, 0.1651, 0.5876], ["N", 0.1664, 0.6623, 0.5746], ["N", 0.3326, 0.9958, 0.5721], ["N", 0.1613, 0.1568, 0.5741], ["N", 0.3318, 0.4932, 0.5728], ["N", 0.4988, 0.8283, 0.5735], ["N", 0.4987, 0.3314, 0.5727], ["N", 0.6661, 0.666, 0.5764], ["N", 0.8332, 0.9996, 0.573], ["N", 0.6634, 0.1632, 0.5746], ["N", 0.8305, 0.4951, 0.5732], ["N", 0.9973, 0.8249, 0.5725], ["N", 0.9979, 0.3299, 0.5729], ["Ga", 0.1671, 0.6661, 0.5333], ["Ga", 0.3336, 0.999, 0.5322], ["Ga", 0.1654, 0.1651, 0.5328], ["Ga", 0.3332, 0.4994, 0.5326], ["Ga", 0.5, 0.8326, 0.5331], ["Ga", 0.5002, 0.3337, 0.5321], ["Ga", 0.6667, 0.6675, 0.5338], ["Ga", 0.833, 0.0, 0.5329], ["Ga", 0.6662, 0.1657, 0.5332], ["Ga", 0.8334, 0.4997, 0.5325], ["Ga", 1.0, 0.8325, 0.5323], ["Ga", 0.9994, 0.3326, 0.5326], ["N", 0.0, 0.5, 0.5194], ["N", 0.1667, 0.8333, 0.5194], ["N", 0.0, 0.0, 0.5194], ["N", 0.1667, 0.3333, 0.5194], ["N", 0.3333, 0.6667, 0.5194], ["N", 0.3333, 0.1667, 0.5194], ["N", 0.5, 0.5, 0.5194], ["N", 0.6667, 0.8333, 0.5194], ["N", 0.5, 0.0, 0.5194], ["N", 0.6667, 0.3333, 0.5194], ["N", 0.8333, 0.6667, 0.5194], ["N", 0.8333, 0.1667, 0.5194], ["Ga", 0.0, 0.5, 0.4784], ["Ga", 0.1667, 0.8333, 0.4784], ["Ga", 0.0, 0.0, 0.4784], ["Ga", 0.1667, 0.3333, 0.4784], ["Ga", 0.3333, 0.6667, 0.4784], ["Ga", 0.3333, 0.1667, 0.4784], ["Ga", 0.5, 0.5, 0.4784], ["Ga", 0.6667, 0.8333, 0.4784], ["Ga", 0.5, 0.0, 0.4784], ["Ga", 0.6667, 0.3333, 0.4784], ["Ga", 0.8333, 0.6667, 0.4784], ["Ga", 0.8333, 0.1667, 0.4784], ["N", 0.1667, 0.6667, 0.465], ["N", 0.3333, 1.0, 0.465], ["N", 0.1667, 0.1667, 0.465], ["N", 0.3333, 0.5, 0.465], ["N", 0.5, 0.8333, 0.465], ["N", 0.5, 0.3333, 0.465], ["N", 0.6667, 0.6667, 0.465], ["N", 0.8333, 1.0, 0.465], ["N", 0.6667, 0.1667, 0.465], ["N", 0.8333, 0.5, 0.465], ["N", 0.0, 0.8333, 0.465], ["N", 1.0, 0.3333, 0.465], ["Ga", 0.1667, 0.6667, 0.4241], ["Ga", 0.3333, 1.0, 0.4241], ["Ga", 0.1667, 0.1667, 0.4241], ["Ga", 0.3333, 0.5, 0.4241], ["Ga", 0.5, 0.8333, 0.4241], ["Ga", 0.5, 0.3333, 0.4241], ["Ga", 0.6667, 0.6667, 0.4241], ["Ga", 0.8333, 1.0, 0.4241], ["Ga", 0.6667, 0.1667, 0.4241], ["Ga", 0.8333, 0.5, 0.4241], ["Ga", 0.0, 0.8333, 0.4241], ["Ga", 1.0, 0.3333, 0.4241], ["N", 0.0, 0.5, 0.4107], ["N", 0.1667, 0.8333, 0.4107], ["N", 0.0, 0.0, 0.4107], ["N", 0.1667, 0.3333, 0.4107], ["N", 0.3333, 0.6667, 0.4107], ["N", 0.3333, 0.1667, 0.4107], ["N", 0.5, 0.5, 0.4107], ["N", 0.6667, 0.8333, 0.4107], ["N", 0.5, 0.0, 0.4107], ["N", 0.6667, 0.3333, 0.4107], ["N", 0.8333, 0.6667, 0.4107], ["N", 0.8333, 0.1667, 0.4107], ["Ga", 0.0, 0.5, 0.3697], ["Ga", 0.1667, 0.8333, 0.3697], ["Ga", 0.0, 0.0, 0.3697], ["Ga", 0.1667, 0.3333, 0.3697], ["Ga", 0.3333, 0.6667, 0.3697], ["Ga", 0.3333, 0.1667, 0.3697], ["Ga", 0.5, 0.5, 0.3697], ["Ga", 0.6667, 0.8333, 0.3697], ["Ga", 0.5, 0.0, 0.3697], ["Ga", 0.6667, 0.3333, 0.3697], ["Ga", 0.8333, 0.6667, 0.3697], ["Ga", 0.8333, 0.1667, 0.3697], ["N", 0.1667, 0.6667, 0.3563], ["N", 0.3333, 1.0, 0.3563], ["N", 0.1667, 0.1667, 0.3563], ["N", 0.3333, 0.5, 0.3563], ["N", 0.5, 0.8333, 0.3563], ["N", 0.5, 0.3333, 0.3563], ["N", 0.6667, 0.6667, 0.3563], ["N", 0.8333, 1.0, 0.3563], ["N", 0.6667, 0.1667, 0.3563], ["N", 0.8333, 0.5, 0.3563], ["N", 0.0, 0.8333, 0.3563], ["N", 1.0, 0.3333, 0.3563], ["H", 0.3333, 1.0, 0.335], ["H", 0.1667, 0.1667, 0.335], ["H", 0.3333, 0.5, 0.335], ["H", 0.5, 0.8333, 0.335], ["H", 0.6667, 0.6667, 0.335], ["H", 0.6667, 0.1667, 0.335], ["H", 0.8333, 0.5, 0.335], ["H", 0.0, 0.8333, 0.335], ["H", 1.0, 0.3333, 0.335], ["Ga", 0.0046, 0.5012, 0.0012], ["Ga", 0.1709, 0.8367, 0.9968], ["Ga", 0.0071, 0.0025, 0.9999], ["Ga", 0.1663, 0.3339, 0.9998], ["Ga", 0.3443, 0.6704, 0.9971], ["Ga", 0.3336, 0.1718, 0.9986], ["Ga", 0.5041, 0.5004, 0.0039], ["Ga", 0.6731, 0.8393, 0.0004], ["Ga", 0.5016, 0.0019, 0.9995], ["Ga", 0.6699, 0.3322, 0.0071], ["Ga", 0.8453, 0.6715, 0.9986], ["Ga", 0.8358, 0.166, 0.0028], ["N", 0.1739, 0.6682, 0.0116], ["N", 0.3352, 0.0059, 0.0122], ["N", 0.1716, 0.1727, 0.0139], ["N", 0.337, 0.5003, 0.0128], ["N", 0.5041, 0.8369, 0.0134], ["N", 0.5048, 0.3356, 0.0146], ["N", 0.6739, 0.6669, 0.0122], ["N", 0.8403, 0.0008, 0.0142], ["N", 0.6667, 0.165, 0.0148], ["N", 0.8364, 0.501, 0.0135], ["N", 0.0069, 0.835, 0.0137], ["N", 0.0025, 0.3362, 0.015], ["Ga", 0.1688, 0.6682, 0.0532], ["Ga", 0.3328, 0.0005, 0.0533], ["Ga", 0.1672, 0.1675, 0.0542], ["Ga", 0.3323, 0.5002, 0.0542], ["Ga", 0.4999, 0.8334, 0.0539], ["Ga", 0.4986, 0.3324, 0.0557], ["Ga", 0.6689, 0.6677, 0.0542], ["Ga", 0.835, 0.9997, 0.0546], ["Ga", 0.6661, 0.1644, 0.0556], ["Ga", 0.8355, 0.5021, 0.0551], ["Ga", 0.0021, 0.8342, 0.0539], ["Ga", 0.0009, 0.3341, 0.055], ["N", 0.0, 0.5, 0.0677], ["N", 0.1667, 0.8333, 0.0677], ["N", 0.0, 0.0, 0.0677], ["N", 0.1667, 0.3333, 0.0677], ["N", 0.3333, 0.6667, 0.0677], ["N", 0.3333, 0.1667, 0.0677], ["N", 0.5, 0.5, 0.0677], ["N", 0.6667, 0.8333, 0.0677], ["N", 0.5, 0.0, 0.0677], ["N", 0.6667, 0.3333, 0.0677], ["N", 0.8333, 0.6667, 0.0677], ["N", 0.8333, 0.1667, 0.0677], ["Ga", 0.0, 0.5, 0.1087], ["Ga", 0.1667, 0.8333, 0.1087], ["Ga", 0.0, 0.0, 0.1087], ["Ga", 0.1667, 0.3333, 0.1087], ["Ga", 0.3333, 0.6667, 0.1087], ["Ga", 0.3333, 0.1667, 0.1087], ["Ga", 0.5, 0.5, 0.1087], ["Ga", 0.6667, 0.8333, 0.1087], ["Ga", 0.5, 0.0, 0.1087], ["Ga", 0.6667, 0.3333, 0.1087], ["Ga", 0.8333, 0.6667, 0.1087], ["Ga", 0.8333, 0.1667, 0.1087], ["N", 0.1667, 0.6667, 0.1221], ["N", 0.3333, 1.0, 0.1221], ["N", 0.1667, 0.1667, 0.1221], ["N", 0.3333, 0.5, 0.1221], ["N", 0.5, 0.8333, 0.1221], ["N", 0.5, 0.3333, 0.1221], ["N", 0.6667, 0.6667, 0.1221], ["N", 0.8333, 1.0, 0.1221], ["N", 0.6667, 0.1667, 0.1221], ["N", 0.8333, 0.5, 0.1221], ["N", 0.0, 0.8333, 0.1221], ["N", 1.0, 0.3333, 0.1221], ["Ga", 0.1667, 0.6667, 0.163], ["Ga", 0.3333, 1.0, 0.163], ["Ga", 0.1667, 0.1667, 0.163], ["Ga", 0.3333, 0.5, 0.163], ["Ga", 0.5, 0.8333, 0.163], ["Ga", 0.5, 0.3333, 0.163], ["Ga", 0.6667, 0.6667, 0.163], ["Ga", 0.8333, 1.0, 0.163], ["Ga", 0.6667, 0.1667, 0.163], ["Ga", 0.8333, 0.5, 0.163], ["Ga", 0.0, 0.8333, 0.163], ["Ga", 1.0, 0.3333, 0.163], ["N", 0.0, 0.5, 0.1764], ["N", 0.1667, 0.8333, 0.1764], ["N", 0.0, 0.0, 0.1764], ["N", 0.1667, 0.3333, 0.1764], ["N", 0.3333, 0.6667, 0.1764], ["N", 0.3333, 0.1667, 0.1764], ["N", 0.5, 0.5, 0.1764], ["N", 0.6667, 0.8333, 0.1764], ["N", 0.5, 0.0, 0.1764], ["N", 0.6667, 0.3333, 0.1764], ["N", 0.8333, 0.6667, 0.1764], ["N", 0.8333, 0.1667, 0.1764], ["Ga", 0.0, 0.5, 0.2174], ["Ga", 0.1667, 0.8333, 0.2174], ["Ga", 0.0, 0.0, 0.2174], ["Ga", 0.1667, 0.3333, 0.2174], ["Ga", 0.3333, 0.6667, 0.2174], ["Ga", 0.3333, 0.1667, 0.2174], ["Ga", 0.5, 0.5, 0.2174], ["Ga", 0.6667, 0.8333, 0.2174], ["Ga", 0.5, 0.0, 0.2174], ["Ga", 0.6667, 0.3333, 0.2174], ["Ga", 0.8333, 0.6667, 0.2174], ["Ga", 0.8333, 0.1667, 0.2174], ["N", 0.1667, 0.6667, 0.2308], ["N", 0.3333, 1.0, 0.2308], ["N", 0.1667, 0.1667, 0.2308], ["N", 0.3333, 0.5, 0.2308], ["N", 0.5, 0.8333, 0.2308], ["N", 0.5, 0.3333, 0.2308], ["N", 0.6667, 0.6667, 0.2308], ["N", 0.8333, 1.0, 0.2308], ["N", 0.6667, 0.1667, 0.2308], ["N", 0.8333, 0.5, 0.2308], ["N", 0.0, 0.8333, 0.2308], ["N", 1.0, 0.3333, 0.2308], ["H", 0.3333, 1.0, 0.2521], ["H", 0.1667, 0.1667, 0.2521], ["H", 0.3333, 0.5, 0.2521], ["H", 0.5, 0.8333, 0.2521], ["H", 0.6667, 0.6667, 0.2521], ["H", 0.6667, 0.1667, 0.2521], ["H", 0.8333, 0.5, 0.2521], ["H", 0.0, 0.8333, 0.2521], ["H", 1.0, 0.3333, 0.2521], ["O", 0.677, 0.0479, 0.8981], ["Ge", 0.534, 0.8805, 0.8933], ["Sm", 0.2821, 0.6241, 0.7059], ["O", 0.6484, 0.2389, 0.7179], ["Ge", 0.0086, 0.2826, 0.8483], ["O", 0.558, 0.7512, 0.9088], ["O", 0.3793, 0.4693, 0.7263], ["O", 0.7416, 0.5739, 0.8252], ["O", 0.8957, 0.4578, 0.7329], ["O", 0.4648, 0.9681, 0.6251], ["O", 0.7025, 0.6058, 0.8852], ["O", 0.8743, 0.9548, 0.8279], ["O", 0.8666, 0.2656, 0.8294], ["Ge", 0.8184, 0.3417, 0.7045], ["Ge", 0.7965, 0.2004, 0.7963], ["O", 0.301, 0.5072, 0.7845], ["Ge", 0.3116, 0.472, 0.6372], ["O", 0.8893, 0.0152, 0.9238], ["Ge", 0.3364, 0.7595, 0.8399], ["Sm", 0.1839, 0.0406, 0.7513], ["O", 0.3417, 0.7242, 0.7446], ["Ge", 0.0439, 0.0115, 0.9294], ["O", 0.9433, 0.1362, 0.87], ["O", 0.0744, 0.0104, 0.9652], ["O", 0.4641, 0.451, 0.6264], ["O", 0.1693, 0.6954, 0.6827], ["O", 0.4965, 0.8554, 0.8581], ["Ge", 0.8041, 0.8884, 0.7357], ["O", 0.2088, 0.2364, 0.7635], ["O", 0.3887, 0.1786, 0.7237], ["Ge", 0.5992, 0.5585, 0.806], ["Ge", 0.3491, 0.2227, 0.9291], ["Ge", 0.3305, 0.989, 0.6373], ["O", 0.8324, 0.1783, 0.9656], ["O", 0.8379, 0.176, 0.6256], ["O", 0.3815, 0.8651, 0.9094], ["O", 0.3505, 0.6336, 0.6246], ["O", 0.0843, 0.5848, 0.7795], ["O", 0.4485, 0.4466, 0.8255], ["Ge", 0.0266, 0.953, 0.8359], ["Ge", 0.2574, 0.4006, 0.7545], ["O", 0.5875, 0.5696, 0.9438], ["Ge", 0.893, 0.8017, 0.6472], ["O", 0.2258, 0.8286, 0.9608], ["O", 0.6875, 0.2578, 0.7863], ["O", 0.6614, 0.3749, 0.6255], ["Ge", 0.7571, 0.8908, 0.8], ["Sm", 0.5533, 0.2884, 0.761], ["Ge", 0.6291, 0.6636, 0.6907], ["O", 0.4567, 0.964, 0.7089], ["O", 0.6934, 0.8406, 0.9631], ["O", 0.3655, 0.7723, 0.8037], ["O", 0.1679, 0.3272, 0.6239], ["O", 0.0463, 0.8775, 0.9123], ["O", 0.1651, 0.2415, 0.7043], ["O", 0.0756, 0.4234, 0.8716], ["O", 0.6945, 0.9587, 0.7303], ["Ge", 0.1479, 0.8353, 0.6893], ["Sm", 0.2028, 0.9175, 0.8818], ["O", 0.1419, 0.8805, 0.7227], ["O", 0.9402, 0.2767, 0.7727], ["Ge", 0.5554, 0.7125, 0.9442], ["O", 0.3086, 0.5861, 0.8431], ["O", 0.9666, 0.0248, 0.7245], ["O", 0.5181, 0.0228, 0.9615], ["O", 0.9081, 0.0361, 0.6688], ["Ge", 0.3698, 0.9424, 0.9411], ["O", 0.6149, 0.7267, 0.8067], ["Ge", 0.2839, 0.9847, 0.8052], ["Ge", 0.6339, 0.4996, 0.9149], ["Ge", 0.3002, 0.4614, 0.8202], ["Ge", 0.4853, 0.3089, 0.646], ["O", 0.6658, 0.8811, 0.6257], ["O", 0.3194, 0.9333, 0.8371], ["O", 0.8443, 0.8754, 0.7703], ["O", 0.2987, 0.4826, 0.6736], ["O", 0.9253, 0.6873, 0.9638], ["O", 0.6659, 0.0343, 0.6724], ["Ge", 0.7731, 0.027, 0.6457], ["Ge", 0.979, 0.3117, 0.9501], ["O", 0.9684, 0.4708, 0.6246], ["O", 0.3775, 0.1612, 0.6222], ["O", 0.7586, 0.4593, 0.9282], ["O", 0.2369, 0.8754, 0.7748], ["O", 0.9344, 0.9287, 0.6225], ["O", 0.3784, 0.1362, 0.7859], ["Ge", 0.9302, 0.576, 0.9391], ["O", 0.9165, 0.259, 0.699], ["O", 0.1395, 0.3428, 0.9622], ["O", 0.1391, 0.4439, 0.7366], ["O", 0.9784, 0.4716, 0.9614], ["O", 0.8596, 0.6459, 0.627], ["O", 0.5197, 0.7451, 0.6932], ["O", 0.1587, 0.0553, 0.8584], ["O", 0.1853, 0.7149, 0.8637], ["Ge", 0.8175, 0.6232, 0.8577], ["O", 0.2972, 0.9912, 0.6733], ["O", 0.9325, 0.2911, 0.9152], ["O", 0.3922, 0.2582, 0.9643], ["O", 0.4788, 0.3461, 0.9071], ["O", 0.8816, 0.511, 0.8652], ["O", 0.1463, 0.3021, 0.8274], ["O", 0.3453, 0.0638, 0.9204], ["Ge", 0.5888, 0.9278, 0.701], ["O", 0.1113, 0.9656, 0.8038], ["Ge", 0.8576, 0.1193, 0.9015], ["Ge", 0.047, 0.5591, 0.8778], ["Ge", 0.9884, 0.1475, 0.6974], ["O", 0.5468, 0.2162, 0.6673], ["O", 0.5901, 0.4878, 0.7738], ["Ge", 0.342, 0.3686, 0.6942], ["O", 0.9926, 0.8147, 0.6753], ["O", 0.3965, 0.6628, 0.9609], ["O", 0.1692, 0.8682, 0.6235], ["O", 0.7097, 0.0167, 0.7944], ["O", 0.7375, 0.7244, 0.7201], ["O", 0.335, 0.262, 0.6664], ["O", 0.1824, 0.1806, 0.9184], ["Ge", 0.8354, 0.4782, 0.641], ["Ge", 0.4749, 0.1295, 0.6992], ["O", 0.7231, 0.7327, 0.6602], ["Ge", 0.0044, 0.4405, 0.7573], ["Ge", 0.2588, 0.7277, 0.7742], ["O", 0.5392, 0.4827, 0.6862], ["O", 0.9697, 0.7889, 0.8543], ["O", 0.0538, 0.6214, 0.9125], ["O", 0.8271, 0.4532, 0.6767]]}, "structure_after_r2scan": {"lattice_angstrom": [[9.567, 5.524, 0.0], [-9.567, 5.524, 0.0], [0.0, 0.0, 47.788]], "sites_fractional": [["Ga", 0.0001, 0.4981, 0.5871], ["Ga", 0.1662, 0.8334, 0.5859], ["Ga", 0.9943, 0.9913, 0.587], ["Ga", 0.1636, 0.3298, 0.5861], ["Ga", 0.3358, 0.6632, 0.5882], ["Ga", 0.3337, 0.1653, 0.5828], ["Ga", 0.4989, 0.4997, 0.5857], ["Ga", 0.6695, 0.8436, 0.5892], ["Ga", 0.497, 0.9946, 0.5876], ["Ga", 0.6654, 0.3341, 0.5851], ["Ga", 0.8353, 0.667, 0.5871], ["Ga", 0.8337, 0.1683, 0.588], ["N", 0.1682, 0.6655, 0.5748], ["N", 0.3336, 0.998, 0.5719], ["N", 0.1622, 0.1601, 0.574], ["N", 0.3326, 0.4963, 0.5725], ["N", 0.499, 0.8307, 0.5737], ["N", 0.5009, 0.3355, 0.5721], ["N", 0.6684, 0.6711, 0.5761], ["N", 0.8349, 0.0038, 0.5732], ["N", 0.6636, 0.1656, 0.5745], ["N", 0.8333, 0.5008, 0.5733], ["N", 0.9981, 0.8285, 0.5727], ["N", 0.9987, 0.333, 0.5734], ["Ga", 0.1674, 0.6664, 0.5335], ["Ga", 0.3338, 0.999, 0.5321], ["Ga", 0.1649, 0.1655, 0.5328], ["Ga", 0.3331, 0.4999, 0.5325], ["Ga", 0.4998, 0.8328, 0.5333], ["Ga", 0.5006, 0.3343, 0.5318], ["Ga", 0.6674, 0.6685, 0.5337], ["Ga", 0.8332, 0.0006, 0.5331], ["Ga", 0.6661, 0.1657, 0.5333], ["Ga", 0.834, 0.5008, 0.5326], ["Ga", 0.9999, 0.8329, 0.5325], ["Ga", 0.9994, 0.333, 0.5329], ["N", 0.0, 0.5, 0.5194], ["N", 0.1667, 0.8333, 0.5194], ["N", 0.0, 0.0, 0.5194], ["N", 0.1667, 0.3333, 0.5194], ["N", 0.3333, 0.6667, 0.5194], ["N", 0.3333, 0.1667, 0.5194], ["N", 0.5, 0.5, 0.5194], ["N", 0.6667, 0.8333, 0.5194], ["N", 0.5, 0.0, 0.5194], ["N", 0.6667, 0.3333, 0.5194], ["N", 0.8333, 0.6667, 0.5194], ["N", 0.8333, 0.1667, 0.5194], ["Ga", 0.0, 0.5, 0.4784], ["Ga", 0.1667, 0.8333, 0.4784], ["Ga", 0.0, 0.0, 0.4784], ["Ga", 0.1667, 0.3333, 0.4784], ["Ga", 0.3333, 0.6667, 0.4784], ["Ga", 0.3333, 0.1667, 0.4784], ["Ga", 0.5, 0.5, 0.4784], ["Ga", 0.6667, 0.8333, 0.4784], ["Ga", 0.5, 0.0, 0.4784], ["Ga", 0.6667, 0.3333, 0.4784], ["Ga", 0.8333, 0.6667, 0.4784], ["Ga", 0.8333, 0.1667, 0.4784], ["N", 0.1667, 0.6667, 0.465], ["N", 0.3333, 1.0, 0.465], ["N", 0.1667, 0.1667, 0.465], ["N", 0.3333, 0.5, 0.465], ["N", 0.5, 0.8333, 0.465], ["N", 0.5, 0.3333, 0.465], ["N", 0.6667, 0.6667, 0.465], ["N", 0.8333, 1.0, 0.465], ["N", 0.6667, 0.1667, 0.465], ["N", 0.8333, 0.5, 0.465], ["N", 0.0, 0.8333, 0.465], ["N", 1.0, 0.3333, 0.465], ["Ga", 0.1667, 0.6667, 0.4241], ["Ga", 0.3333, 1.0, 0.4241], ["Ga", 0.1667, 0.1667, 0.4241], ["Ga", 0.3333, 0.5, 0.4241], ["Ga", 0.5, 0.8333, 0.4241], ["Ga", 0.5, 0.3333, 0.4241], ["Ga", 0.6667, 0.6667, 0.4241], ["Ga", 0.8333, 1.0, 0.4241], ["Ga", 0.6667, 0.1667, 0.4241], ["Ga", 0.8333, 0.5, 0.4241], ["Ga", 0.0, 0.8333, 0.4241], ["Ga", 1.0, 0.3333, 0.4241], ["N", 0.0, 0.5, 0.4107], ["N", 0.1667, 0.8333, 0.4107], ["N", 0.0, 0.0, 0.4107], ["N", 0.1667, 0.3333, 0.4107], ["N", 0.3333, 0.6667, 0.4107], ["N", 0.3333, 0.1667, 0.4107], ["N", 0.5, 0.5, 0.4107], ["N", 0.6667, 0.8333, 0.4107], ["N", 0.5, 0.0, 0.4107], ["N", 0.6667, 0.3333, 0.4107], ["N", 0.8333, 0.6667, 0.4107], ["N", 0.8333, 0.1667, 0.4107], ["Ga", 0.0, 0.5, 0.3697], ["Ga", 0.1667, 0.8333, 0.3697], ["Ga", 0.0, 0.0, 0.3697], ["Ga", 0.1667, 0.3333, 0.3697], ["Ga", 0.3333, 0.6667, 0.3697], ["Ga", 0.3333, 0.1667, 0.3697], ["Ga", 0.5, 0.5, 0.3697], ["Ga", 0.6667, 0.8333, 0.3697], ["Ga", 0.5, 0.0, 0.3697], ["Ga", 0.6667, 0.3333, 0.3697], ["Ga", 0.8333, 0.6667, 0.3697], ["Ga", 0.8333, 0.1667, 0.3697], ["N", 0.1667, 0.6667, 0.3563], ["N", 0.3333, 1.0, 0.3563], ["N", 0.1667, 0.1667, 0.3563], ["N", 0.3333, 0.5, 0.3563], ["N", 0.5, 0.8333, 0.3563], ["N", 0.5, 0.3333, 0.3563], ["N", 0.6667, 0.6667, 0.3563], ["N", 0.8333, 1.0, 0.3563], ["N", 0.6667, 0.1667, 0.3563], ["N", 0.8333, 0.5, 0.3563], ["N", 0.0, 0.8333, 0.3563], ["N", 1.0, 0.3333, 0.3563], ["H", 0.3333, 1.0, 0.335], ["H", 0.1667, 0.1667, 0.335], ["H", 0.3333, 0.5, 0.335], ["H", 0.5, 0.8333, 0.335], ["H", 0.6667, 0.6667, 0.335], ["H", 0.6667, 0.1667, 0.335], ["H", 0.8333, 0.5, 0.335], ["H", 0.0, 0.8333, 0.335], ["H", 1.0, 0.3333, 0.335], ["Ga", 0.9997, 0.4987, 0.0016], ["Ga", 0.1687, 0.8371, 0.9984], ["Ga", 0.0012, 0.0011, 0.0012], ["Ga", 0.1647, 0.3337, 0.9987], ["Ga", 0.3377, 0.6694, 0.9983], ["Ga", 0.3308, 0.1728, 0.9999], ["Ga", 0.5024, 0.4996, 0.9983], ["Ga", 0.6687, 0.8378, 0.0008], ["Ga", 0.4994, 0.0019, 0.9999], ["Ga", 0.6688, 0.3324, 0.0067], ["Ga", 0.8404, 0.6709, 0.9996], ["Ga", 0.8341, 0.1635, 0.0032], ["N", 0.1685, 0.6668, 0.0121], ["N", 0.3336, 0.0068, 0.013], ["N", 0.1669, 0.1719, 0.0142], ["N", 0.3371, 0.4998, 0.0117], ["N", 0.4999, 0.8365, 0.0139], ["N", 0.5043, 0.3378, 0.0136], ["N", 0.6687, 0.6653, 0.012], ["N", 0.8347, 0.9977, 0.0151], ["N", 0.666, 0.1654, 0.0146], ["N", 0.8341, 0.5011, 0.0142], ["N", 0.004, 0.8345, 0.014], ["N", 0.001, 0.3351, 0.0149], ["Ga", 0.1679, 0.6676, 0.0535], ["Ga", 0.3328, 0.0008, 0.0538], ["Ga", 0.1664, 0.1677, 0.0543], ["Ga", 0.3335, 0.4998, 0.0533], ["Ga", 0.4996, 0.8336, 0.0542], ["Ga", 0.4988, 0.3341, 0.055], ["Ga", 0.6669, 0.6662, 0.0536], ["Ga", 0.8338, 0.9989, 0.0551], ["Ga", 0.666, 0.1647, 0.0555], ["Ga", 0.8349, 0.5019, 0.0553], ["Ga", 0.0014, 0.834, 0.0542], ["Ga", 0.0012, 0.3339, 0.0549], ["N", 0.0, 0.5, 0.0677], ["N", 0.1667, 0.8333, 0.0677], ["N", 0.0, 0.0, 0.0677], ["N", 0.1667, 0.3333, 0.0677], ["N", 0.3333, 0.6667, 0.0677], ["N", 0.3333, 0.1667, 0.0677], ["N", 0.5, 0.5, 0.0677], ["N", 0.6667, 0.8333, 0.0677], ["N", 0.5, 0.0, 0.0677], ["N", 0.6667, 0.3333, 0.0677], ["N", 0.8333, 0.6667, 0.0677], ["N", 0.8333, 0.1667, 0.0677], ["Ga", 0.0, 0.5, 0.1087], ["Ga", 0.1667, 0.8333, 0.1087], ["Ga", 0.0, 0.0, 0.1087], ["Ga", 0.1667, 0.3333, 0.1087], ["Ga", 0.3333, 0.6667, 0.1087], ["Ga", 0.3333, 0.1667, 0.1087], ["Ga", 0.5, 0.5, 0.1087], ["Ga", 0.6667, 0.8333, 0.1087], ["Ga", 0.5, 0.0, 0.1087], ["Ga", 0.6667, 0.3333, 0.1087], ["Ga", 0.8333, 0.6667, 0.1087], ["Ga", 0.8333, 0.1667, 0.1087], ["N", 0.1667, 0.6667, 0.1221], ["N", 0.3333, 1.0, 0.1221], ["N", 0.1667, 0.1667, 0.1221], ["N", 0.3333, 0.5, 0.1221], ["N", 0.5, 0.8333, 0.1221], ["N", 0.5, 0.3333, 0.1221], ["N", 0.6667, 0.6667, 0.1221], ["N", 0.8333, 1.0, 0.1221], ["N", 0.6667, 0.1667, 0.1221], ["N", 0.8333, 0.5, 0.1221], ["N", 0.0, 0.8333, 0.1221], ["N", 1.0, 0.3333, 0.1221], ["Ga", 0.1667, 0.6667, 0.163], ["Ga", 0.3333, 1.0, 0.163], ["Ga", 0.1667, 0.1667, 0.163], ["Ga", 0.3333, 0.5, 0.163], ["Ga", 0.5, 0.8333, 0.163], ["Ga", 0.5, 0.3333, 0.163], ["Ga", 0.6667, 0.6667, 0.163], ["Ga", 0.8333, 1.0, 0.163], ["Ga", 0.6667, 0.1667, 0.163], ["Ga", 0.8333, 0.5, 0.163], ["Ga", 0.0, 0.8333, 0.163], ["Ga", 1.0, 0.3333, 0.163], ["N", 0.0, 0.5, 0.1764], ["N", 0.1667, 0.8333, 0.1764], ["N", 0.0, 0.0, 0.1764], ["N", 0.1667, 0.3333, 0.1764], ["N", 0.3333, 0.6667, 0.1764], ["N", 0.3333, 0.1667, 0.1764], ["N", 0.5, 0.5, 0.1764], ["N", 0.6667, 0.8333, 0.1764], ["N", 0.5, 0.0, 0.1764], ["N", 0.6667, 0.3333, 0.1764], ["N", 0.8333, 0.6667, 0.1764], ["N", 0.8333, 0.1667, 0.1764], ["Ga", 0.0, 0.5, 0.2174], ["Ga", 0.1667, 0.8333, 0.2174], ["Ga", 0.0, 0.0, 0.2174], ["Ga", 0.1667, 0.3333, 0.2174], ["Ga", 0.3333, 0.6667, 0.2174], ["Ga", 0.3333, 0.1667, 0.2174], ["Ga", 0.5, 0.5, 0.2174], ["Ga", 0.6667, 0.8333, 0.2174], ["Ga", 0.5, 0.0, 0.2174], ["Ga", 0.6667, 0.3333, 0.2174], ["Ga", 0.8333, 0.6667, 0.2174], ["Ga", 0.8333, 0.1667, 0.2174], ["N", 0.1667, 0.6667, 0.2308], ["N", 0.3333, 1.0, 0.2308], ["N", 0.1667, 0.1667, 0.2308], ["N", 0.3333, 0.5, 0.2308], ["N", 0.5, 0.8333, 0.2308], ["N", 0.5, 0.3333, 0.2308], ["N", 0.6667, 0.6667, 0.2308], ["N", 0.8333, 1.0, 0.2308], ["N", 0.6667, 0.1667, 0.2308], ["N", 0.8333, 0.5, 0.2308], ["N", 0.0, 0.8333, 0.2308], ["N", 1.0, 0.3333, 0.2308], ["H", 0.3333, 1.0, 0.2521], ["H", 0.1667, 0.1667, 0.2521], ["H", 0.3333, 0.5, 0.2521], ["H", 0.5, 0.8333, 0.2521], ["H", 0.6667, 0.6667, 0.2521], ["H", 0.6667, 0.1667, 0.2521], ["H", 0.8333, 0.5, 0.2521], ["H", 0.0, 0.8333, 0.2521], ["H", 1.0, 0.3333, 0.2521], ["O", 0.6477, 0.0427, 0.8983], ["Ge", 0.5061, 0.8738, 0.8941], ["Sm", 0.2436, 0.6039, 0.7052], ["O", 0.6524, 0.253, 0.7167], ["Ge", 0.9745, 0.2812, 0.8476], ["O", 0.5304, 0.7441, 0.9098], ["O", 0.3746, 0.4794, 0.7268], ["O", 0.7086, 0.5864, 0.8305], ["O", 0.9102, 0.4694, 0.7317], ["O", 0.4604, 0.9713, 0.6254], ["O", 0.6836, 0.611, 0.8924], ["O", 0.8404, 0.9493, 0.83], ["O", 0.8365, 0.2721, 0.8288], ["Ge", 0.8206, 0.3571, 0.7033], ["Ge", 0.7564, 0.1975, 0.7966], ["O", 0.2891, 0.5077, 0.7856], ["Ge", 0.315, 0.4703, 0.6386], ["O", 0.8541, 0.9924, 0.9196], ["Ge", 0.3011, 0.7549, 0.8408], ["Sm", 0.1074, 0.0224, 0.7579], ["O", 0.2971, 0.7137, 0.7452], ["Ge", 0.0088, 0.9983, 0.9297], ["O", 0.9078, 0.1332, 0.8689], ["O", 0.0428, 0.0155, 0.9651], ["O", 0.4723, 0.4628, 0.6249], ["O", 0.1732, 0.7295, 0.6845], ["O", 0.462, 0.842, 0.8593], ["Ge", 0.7793, 0.9138, 0.7368], ["O", 0.2481, 0.2506, 0.7641], ["O", 0.4082, 0.2446, 0.7151], ["Ge", 0.5686, 0.5628, 0.8096], ["Ge", 0.3149, 0.2218, 0.9311], ["Ge", 0.3269, 0.9963, 0.6367], ["O", 0.8347, 0.1622, 0.9659], ["O", 0.8282, 0.1825, 0.6259], ["O", 0.3601, 0.8674, 0.911], ["O", 0.3462, 0.6303, 0.6252], ["O", 0.058, 0.5512, 0.7835], ["O", 0.4191, 0.4519, 0.8296], ["Ge", 0.9934, 0.9529, 0.8397], ["Ge", 0.262, 0.4065, 0.7555], ["O", 0.5547, 0.5646, 0.9501], ["Ge", 0.8899, 0.8151, 0.6492], ["O", 0.2077, 0.8388, 0.9614], ["O", 0.6542, 0.2617, 0.7863], ["O", 0.6665, 0.3873, 0.6238], ["Ge", 0.7279, 0.8957, 0.8015], ["Sm", 0.4998, 0.2831, 0.7623], ["Ge", 0.6181, 0.6811, 0.692], ["O", 0.4455, 0.9919, 0.7089], ["O", 0.6729, 0.8452, 0.9632], ["O", 0.3332, 0.7771, 0.8043], ["O", 0.1699, 0.3302, 0.624], ["O", 0.0186, 0.8626, 0.9154], ["O", 0.1655, 0.2423, 0.703], ["O", 0.0405, 0.4161, 0.8721], ["O", 0.6604, 0.971, 0.7329], ["Ge", 0.1546, 0.8711, 0.6909], ["Sm", 0.1823, 0.9218, 0.8842], ["O", 0.1589, 0.9368, 0.7232], ["O", 0.8947, 0.2503, 0.7719], ["Ge", 0.5308, 0.7162, 0.9457], ["O", 0.2617, 0.5787, 0.8423], ["O", 0.9433, 0.0514, 0.726], ["O", 0.5062, 0.0304, 0.9622], ["O", 0.9067, 0.0497, 0.6683], ["Ge", 0.3554, 0.9494, 0.9425], ["O", 0.5859, 0.7304, 0.8058], ["Ge", 0.2389, 0.9541, 0.8056], ["Ge", 0.6027, 0.4943, 0.9201], ["Ge", 0.2682, 0.4566, 0.8211], ["Ge", 0.4888, 0.319, 0.6429], ["O", 0.6621, 0.8906, 0.6254], ["O", 0.2812, 0.9211, 0.8386], ["O", 0.8312, 0.9064, 0.7714], ["O", 0.3048, 0.4867, 0.6746], ["O", 0.898, 0.679, 0.9635], ["O", 0.6606, 0.04, 0.6739], ["Ge", 0.7655, 0.034, 0.6463], ["Ge", 0.9685, 0.3069, 0.9501], ["O", 0.9719, 0.4858, 0.6251], ["O", 0.38, 0.168, 0.6207], ["O", 0.7185, 0.4415, 0.9333], ["O", 0.1567, 0.8297, 0.7783], ["O", 0.9321, 0.9345, 0.6228], ["O", 0.3381, 0.0968, 0.7852], ["Ge", 0.8973, 0.5585, 0.9409], ["O", 0.9286, 0.2876, 0.6943], ["O", 0.1355, 0.355, 0.9614], ["O", 0.1191, 0.4139, 0.7395], ["O", 0.9495, 0.4558, 0.9628], ["O", 0.8549, 0.6577, 0.6285], ["O", 0.5, 0.7545, 0.6948], ["O", 0.1239, 0.0592, 0.8619], ["O", 0.154, 0.7089, 0.8663], ["Ge", 0.7875, 0.6269, 0.8627], ["O", 0.2963, 0.0177, 0.6719], ["O", 0.9077, 0.2816, 0.9161], ["O", 0.3625, 0.2646, 0.966], ["O", 0.4429, 0.3541, 0.9099], ["O", 0.8474, 0.5092, 0.8677], ["O", 0.1111, 0.2972, 0.8263], ["O", 0.3302, 0.0727, 0.9228], ["Ge", 0.5647, 0.9366, 0.7017], ["O", 0.0786, 0.9637, 0.8078], ["Ge", 0.8286, 0.1121, 0.9012], ["Ge", 0.0139, 0.5523, 0.879], ["Ge", 0.9907, 0.1666, 0.6958], ["O", 0.5564, 0.2332, 0.6643], ["O", 0.5623, 0.4903, 0.778], ["Ge", 0.3544, 0.367, 0.696], ["O", 0.9921, 0.8362, 0.6774], ["O", 0.3725, 0.6773, 0.9608], ["O", 0.1662, 0.8757, 0.6231], ["O", 0.6695, 0.0137, 0.7977], ["O", 0.7257, 0.7516, 0.7218], ["O", 0.3431, 0.2877, 0.6628], ["O", 0.1485, 0.1686, 0.9185], ["Ge", 0.8365, 0.4915, 0.6408], ["Ge", 0.4854, 0.1614, 0.6968], ["O", 0.722, 0.7563, 0.6626], ["Ge", 0.9848, 0.4191, 0.7586], ["Ge", 0.2179, 0.7091, 0.7757], ["O", 0.5464, 0.5032, 0.6884], ["O", 0.9393, 0.7908, 0.8584], ["O", 0.0195, 0.6004, 0.9145], ["O", 0.8299, 0.4736, 0.6767]]}, "definitions": "The barrier for holes is the channel's valence edge less the insulator's, and that for electrons is the insulator's conduction edge less the channel's. By our own rule, the glass's valence edge passes over one filled level for every 20 anions, which in oxides usually puts it 0.2 to 0.7 eV under the highest, and with nitrogen can put it further. Its conduction edge passes over up to as many empty levels that are spread over fewer than ten atoms.", "run_times": ["r²SCAN and HSE06 on the channel's crystal in our DFT code (4 atoms): 11 s on 16 vCPUs (Intel Xeon).", "melt, quench and vibrations of the glass with PET-MAD, 6 runs (112 atoms): 1,906 to 2,384 s each on 4 vCPUs (AMD EPYC).", "r²SCAN relaxation of the glass in our DFT code, 6 runs (112 atoms): 360 to 1,316 s each on 16 vCPUs (Intel Xeon).", "levels of the glass in our DFT code, once with HSE06 and twice with dielectric-dependent PBE0, 6 runs (112 atoms): 482 to 1,051 s each on 16 vCPUs (AMD EPYC, Intel Xeon).", "melt and quench of the insulator on the channel with PET-MAD, 10 runs (295 atoms): 1,240 to 2,036 s each on 16 vCPUs (AMD EPYC).", "r²SCAN relaxation of the stack in our DFT code, 10 runs (385 atoms): 496 to 1,455 s each on 16 vCPUs (Intel Xeon)."]}